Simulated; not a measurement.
{"formula": "YSc2", "space_group": "C2/m", "property": "magnetic ordering temperature, exchange couplings and magnons", "method": {"name": "r²SCAN linear response, with a classical Monte Carlo", "program": "The DFT code and UppASD 6.0.2"}, "notes": ["These values belong to the calculated collinear order, which may well not be the real one, and another order would have others.", "The spins are turned slightly, with all the electrons free to relax, and the energy is mapped on E = −Σ J e·e over pairs of unit vectors, so a positive J favours parallel spins.", "The Curie–Weiss temperature is much rougher than an ordering temperature, and can have the wrong sign where couplings compete.", "A coupling's neighbours are the number of such pairs that an atom of its first site has, on average.", "An element's sites are numbered as they come in the structure.", "The remaining notes are on the crystal's structure and ground state.", "r²SCAN can give a metal moments that are too large, or that the real one lacks, and can choose the wrong order."], "caution": "Some of these results are doubtful; see the notes after them.", "structure": {"cell": {"a": 12.384, "b": 3.439, "c": 8.072, "beta": 104.71}, "sites": [["Y", "4i", 0.1854, 0, 0.143], ["Sc", "4i", 0.1338, 0, 0.5276], ["Sc", "4i", 0.4688, 0, 0.2076]], "relaxed_in": "r²SCAN", "starting_structure": "a calculated one from the Alexandria database"}, "values": {"neel_temperature_K": 136, "mean_field_temperature_K": 187, "curie_weiss_temperature_K": 95, "model_keeps_the_order": true, "magnon_bandwidth_meV": 213, "fastest_magnon_speed_km_per_s": 28, "mean_spins_with_what_they_induce_μB": {"Y": 0.78, "Sc1": 0.49}, "chief_couplings": [{"pair": "Sc1–Sc1", "distance_Å": 3.23, "neighbours": 1, "spins": "opposed", "J_meV": -1.5}, {"pair": "Sc1–Sc1", "distance_Å": 3.44, "neighbours": 2, "spins": "parallel", "J_meV": 2.0}, {"pair": "Sc1–Sc1", "distance_Å": 3.48, "neighbours": 2, "spins": "parallel", "J_meV": -0.7}, {"pair": "Y–Sc1", "distance_Å": 3.32, "neighbours": 1, "spins": "parallel", "J_meV": 1.0}, {"pair": "Y–Sc1", "distance_Å": 3.47, "neighbours": 2, "spins": "parallel", "J_meV": 5.5}, {"pair": "Y–Sc1", "distance_Å": 5.29, "neighbours": 1, "spins": "opposed", "J_meV": -9.6}, {"pair": "Y–Y", "distance_Å": 3.44, "neighbours": 2, "spins": "parallel", "J_meV": 10.0}, {"pair": "Y–Y", "distance_Å": 3.57, "neighbours": 2, "spins": "parallel", "J_meV": 2.6}, {"pair": "Y–Y", "distance_Å": 5.84, "neighbours": 2, "spins": "parallel", "J_meV": 2.7}, {"pair": "Y–Y", "distance_Å": 8.23, "neighbours": 1, "spins": "opposed", "J_meV": 2.9}]}, "ground_state": {"method": "r²SCAN", "program": "dft", "energy_above_hull_meV_per_atom": 38, "magnetic_order": "antiferromagnetic"}, "notes_on_the_results": {"notes": ["In this calculation it is a metal. The moment on Sc2 (0.28 μB) counts as induced, and not as a spin. Induced moments are by Hirshfeld's partitioning.", "All of one atom's couplings add up to: Y +58.5, Sc1 +24.9 meV. In such a sum each counts as positive where it favours this order. The model fades them out between 12 and 24 Å, and each sum is of the faded ones, though the chief couplings are given whole. In the model, parallel spins lie 9.6 meV per spin above this order, with the structure held.", "In the model this order is stable against every small turn, so no spiral, canting or other order lies lower.", "Moments this small change their size as they turn, which the model leaves out, so the temperatures may be wrong by a factor of two or more. Couplings that oppose this order cancel 41% of those that favour it. The Monte Carlo's figure is sensitive to errors in that share.", "The magnons are from linear spin-wave theory without anisotropy. The long waves' speed in the slowest direction couldn't be settled. The higher magnons would be broadened by the electrons' spin flips. The model holds these small moments at a fixed size, so its magnons may be far off.", "The response is on a k-mesh of 288 points, with a smearing of 0.1 eV.", "A metal's distant couplings converge slowly. In our test on 142 metals of up to 16 atoms, by the force theorem, a k-mesh 1.5 times as fine, with the couplings faded out by 36 Å, changed the mean-field temperature by a median 1%. It changed those stiffnesses and magnon speeds that we would give as values by a median 3%, and one in ten by over 14%, and it reversed the order's stability against small turns in 9 of the metals."]}, "run_times": {"this_property": ["r²SCAN single point (12 atoms, 48 k-points, spin-polarised, light settings): 17 s on 4 vCPUs (AMD EPYC).", "r²SCAN single point with exchange couplings (12 atoms, 288 k-points, spin-polarised): 32 min on 60 vCPUs (Intel Xeon).", "UppASD, classical Heisenberg Monte Carlo temperature scan with the model's ground state and spin waves (8 spins and 5,538 couplings per cell, supercells of some thousands of spins): 5.0 min on 4 vCPUs (AMD EPYC).", "Together these used 32 vCPU-hours."]}}